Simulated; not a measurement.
{"formula": "NH4Te2", "space_group": "I-42m", "property": "relaxed structure and formation energy", "method": {"name": "r²SCAN+rVV10", "program": "dft", "known_error": "On layered crystals in our tests, it missed measured formation enthalpies by 0.08 eV per atom and volumes by 1.9% on average. Its competing phases and elements may have used any of our builds. Put on one zero, their energies agreed within 0.13 meV per atom in nine of ten, but about one magnetic run in fifty ended in another state."}, "notes": ["A learned potential took the relaxation's first steps, and DFT finished it. No distortion of lower symmetry was looked for, except any that an order of spins or orbitals brings, so the crystal may be unstable against one.", "The values with spin–orbit coupling rest on a further run, with no atom moved. All the others leave it out.", "The hull is built from a list of measured and predicted phases of these elements, in the same method. Most of those were relaxed by a learned potential and then loosely by DFT, which in a few left the potential's cell as it was.", "The states at the Fermi level are averaged over about 0.1 eV.", "The formation energy leaves out zero-point energy, which matters with so much hydrogen, and in our tests those of compounds rich in N–H bonds lay 0.06 to 0.19 eV per atom below their measured enthalpies.", "Our list of phases has no other structure of this formula, so none was compared."], "values": {"formation_energy_eV_per_atom": -0.219, "energy_above_hull_meV_per_atom": 27, "cohesive_energy_eV_per_atom": 2.95, "band_gap_eV": 0.0, "states_at_fermi_level_per_eV_per_atom": 0.12, "unenhanced_sommerfeld_coefficient_mJ_per_K2_per_mol_of_atoms": 0.29, "density_g_per_cm3": 3.91, "volume_Å3_per_atom": 16.6, "magnetic_order": "none", "formation_energy_with_spin_orbit_eV_per_atom": -0.216, "band_gap_with_spin_orbit_eV": 0.0, "states_at_fermi_level_with_spin_orbit_per_eV_per_atom": 0.13, "dimensions_of_bonding": 2, "is_polar": false, "nearest_neighbours_Å": {"N–H": 1.03, "H–Te": 2.88}, "neighbours": {"N": "4 H at 1.03 Å", "H": "1 N at 1.03 Å", "Te": "4 H at 2.88 Å and 4 Te at 3.16 Å"}, "lowest_mixture_of_other_formulas": [{"formula": "(NH4)2Te", "space_group": "Fm-3m", "share_of_atoms": 0.786, "formation_energy_eV_per_atom": -0.313, "structure_is_by_analogy": true}, {"formula": "Te", "share_of_atoms": 0.214}], "energy_above_that_mixture_meV_per_atom": 27}, "structure": {"cell": {"a": 4.473, "c": 11.614}, "sites": [["N", "2a", 0, 0, 0], ["H", "8i", 0.1303, 0.1303, 0.0529], ["Te", "4d", 0, 0.5, 0.25]], "relaxed_in": "r²SCAN+rVV10", "before_relaxation": {"source": "a calculated one from the Open Quantum Materials Database", "space_group": "I-42m", "cell": {"a": 4.475, "c": 11.644}, "sites": [["N", "2a", 0, 0, 0], ["H", "8i", 0.1314, 0.1314, 0.0537], ["Te", "4d", 0, 0.5, 0.25]]}}, "notes_on_the_results": {"notes": ["The strongest bonds, judged by their lengths, form layers and separate NH₄ groups, and the shortest contact between those is H–Te at 2.88 Å. Between atoms other than H it is N–Te at 3.67 Å.", "The formation energy is relative to N₂ molecules, H₂ molecules and trigonal Te.", "The relaxed crystal is itself among the listed phases, one from OQMD.", "No moments survive from a start with parallel spins."]}, "run_times": {"relaxation_and_ground_state": ["The learned potential PET-MAD, first guess at the structure, which DFT may not use (7 atoms): 13 s on 4 vCPUs (Intel Xeon).", "r²SCAN+rVV10 single point, 3 runs (7 atoms): from 4 s (256 k-points, light settings) to 7 s (75 k-points, spin-polarised) on 4 vCPUs (AMD EPYC), summing to 17 s.", "r²SCAN+rVV10 relaxation, 2 runs (7 atoms, 6 steps): 8 s (400 k-points) and 17 s (864 k-points) on 16 vCPUs (Intel Xeon).", "r²SCAN+rVV10 single point with band energies (7 atoms, 400 k-points, bands at 184 k-points): 9 s on 16 vCPUs (Intel Xeon).", "r²SCAN+rVV10 single point with density of states (7 atoms, 147 k-points, 1,176-point k-mesh for the density of states): 7 s on 4 vCPUs (AMD EPYC).", "r²SCAN+rVV10+SOC single point with density of states (7 atoms, 147 k-points, 1,176-point k-mesh for the density of states): 11 s on 16 vCPUs (Intel Xeon).", "Together these used 14 vCPU-minutes."]}}